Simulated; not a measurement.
{"formula": "Pd2TeSe2", "space_group": "P2_1/m", "property": "optical response and colour of a metal", "method": {"name": "r²SCAN", "program": "dft", "known_error": "In our tests on 21 metals, its reflectance near 633 nm missed the measured one by 4 percentage points in the median, but by 19 to 28 in copper, TiN and AuAl₂, and in an earlier test by 38 in VN."}, "notes": ["The spectrum is that of independent particles, without local fields or spin–orbit coupling. The free electrons' damping isn't calculated, but taken as 0.1 eV. The transitions between bands are smeared by 0.1 eV, and their lifetimes, which would smooth peaks and dips, are left out.", "A reflectance is a flat surface's at normal incidence, and the colour is that of its mirror reflection in daylight. They and ε are means over polarisations. The film is free-standing and has that mean ε, and the sunlight is AM1.5G. The sphere is far smaller than the wavelength, and a value for a range is a mean over photon energy.", "The lowest plasmon is taken as the first energy at which ε₁ rises through zero with an ε₂ under 2, or under 5 if that zero is sharp. The strongest peak of energy loss can lie far higher. Over 8 eV ε₁ often grazes zero, so the plasmon can be many eV wide, and another zero could have counted. Its energy hasn't been tested against measurement."], "values": {"unscreened_plasma_energy_of_free_electrons_eV": 3.46, "least_unscreened_plasma_energy_over_polarisations_eV": 2.27, "polarisation_of_plasmon_and_onset": "in the direction in which the crystal conducts best", "lowest_plasmon_eV": 16.28, "interband_onset_eV": null, "reflectance_percent": {"450 nm": 50, "550 nm": 56, "633 nm": 59, "650 nm": 59}, "permittivity_at_633_nm": {"ε1": -5.9, "ε2": 17}, "interband_ε2": {"0.5 eV": 57, "0.75 eV": 44, "1 eV": 39, "1.25 eV": 31, "1.5 eV": 24, "2 eV": 16, "3 eV": 7.9, "5 eV": 4.8}, "plasmonic_quality_−ε1/ε2_at_633_nm": 0.35, "colour_CIELAB": {"L*": 80, "a*": -1, "b*": 5, "C*": 5}, "sunlight_absorbed_by_an_opaque_piece_percent": 41, "daylight_through_a_10_nm_film_percent": 29, "width_of_hyperbolic_range_eV": 0.0, "absorption_of_a_small_sphere_in_water_um2_per_um3": {"400 to 700 nm": 23, "700 to 1350 nm": 5.2}, "mean_interband_ε2_from_800_to_2500_nm": 38}, "structure": {"cell": {"a": 6.909, "b": 3.949, "c": 8.742, "beta": 109.01}, "sites": [["Pd", "2e", 0.0698, 0.25, 0.399], ["Pd", "2e", 0.7365, 0.25, 0.9918], ["Te", "2e", 0.0049, 0.25, 0.8323], ["Se", "2e", 0.4963, 0.25, 0.1591], ["Se", "2e", 0.7197, 0.25, 0.4495]], "relaxed_in": "r²SCAN", "starting_structure": "a calculated one from the Alexandria database"}, "ground_state": {"method": "r²SCAN", "program": "dft", "energy_above_hull_meV_per_atom": 119, "magnetic_order": "none"}, "notes_on_the_results": {"notes": ["The free electrons' plasma energy is 3.46 eV (4.0 at 33° from c, 3.9 along b and 2.3 at 14° from a). The plasmon is given for light polarised in the direction in which the crystal conducts best. That polarisation's ε₁ first rises through zero at 0.76 eV, but with an ε₂ of 63 that is too damped to count as a plasmon. The lowest zero that is sharp, or has little loss, is the plasmon at 16.28 eV.", "For light polarised in the direction in which the crystal conducts best, the ε₂ of the transitions between bands is already over 1 at 0.3 eV, the lowest energy that is looked at, so no onset is given. A clear window, in which it stays under 1 just above the plasmon, is looked for only where the plasmon lies under 5 eV.", "At 633 nm, by axis, ε is −11 + 22i at 45° from c, −9.0 + 13i along b and 2.3 + 15i at 26° from a. Depending on the polarisation, the reflectance runs from 47 to 66%, a contrast of 19 points.", "The absorption of a small sphere of it in water has no strong, clear peak between 0.5 and 5 eV, but rises to 58 μm² per μm³ by 5 eV. The sphere's plasmon needs ε₁ near −3.5 and a small ε₂.", "From 3.10 eV to 8 eV, the highest that is looked at, ε₁ is negative for one polarisation and positive for another, and that is the widest of several such stretches. But to count as hyperbolic it has to be larger in size than ε₂ in both, and no such range is 0.05 eV wide. Within that stretch it comes nearest at 5.40 eV, where ε is −3.2 + 3.9i at 34° from c and 3.5 + 4.2i at 15° from a."]}, "run_times": {"this_property": ["r²SCAN single point with independent-particle optics (10 atoms, 280 k-points, 140-point k-mesh for the optics, 170 bands, k·p interpolation between the k-points): 50 s on 16 vCPUs (AMD EPYC)."]}}